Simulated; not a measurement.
{"formula": "CsKTe5", "space_group": "Cm", "property": "Bader charges", "method": {"name": "r²SCAN+rVV10, with Bader's analysis of the density", "program": "our DFT code", "known_error": "In our tests on over 100 crystals, our DFT code's and VASP's mean charges of an element differed by 0.01 e in the median, and by about 0.3 e at most, in perchlorates, where our DFT code's match a calculation with all the electrons."}, "notes": ["Sites are numbered by element in the order of the structure's list, and are given only where an element's atoms differ by 0.05 e or more.", "A Bader charge is not an oxidation state: in a salt it's usually smaller, and in an alloy it also counts how the atoms share the space.", "Our own script averages the atoms' charges, and gives any maximum of the density on a bond between two like atoms of a non-metal or metalloid to those atoms.", "The values leave out spin–orbit coupling.", "The remaining notes are on the crystal's structure and ground state.", "Without spin–orbit coupling, a narrow gap in r²SCAN+rVV10 of a compound of Sb, Te, Hg or Tl can be too wide as well as too narrow."], "values": {"mean_charges_e": {"Cs": 0.75, "K": 0.83, "Te": -0.31}, "charges_of_unlike_sites_e": {"Te1": 0.05, "Te2": -0.4, "Te3": -0.41}, "mean_basin_volumes_Å3": {"Cs": 37.3, "K": 24.3, "Te": 42.9}}, "structure": {"cell": {"a": 11.777, "b": 9.157, "c": 5.759, "beta": 117.2}, "sites": [["Cs", "2a", 0, 0, 0], ["K", "2a", 0.3658, 0, 0.7135], ["Te", "2a", 0.6833, 0, 0.358], ["Te", "4b", 0.092, 0.2643, 0.6028], ["Te", "4b", 0.2776, 0.2567, 0.1234]], "relaxed_in": "r²SCAN+rVV10", "starting_structure": "a calculated one from the Open Quantum Materials Database"}, "ground_state": {"method": "r²SCAN+rVV10", "program": "our DFT code", "energy_above_hull_meV_per_atom": 12, "magnetic_order": "none"}, "run_times": {"this_property": ["Our DFT code, r²SCAN+rVV10 single point with Bader charges (7 atoms, 147 k-points): 63 s on 4 vCPUs (Intel Xeon)."]}}